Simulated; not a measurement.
{"formula": "Tm2Si2O7", "space_group": "C2/m", "property": "relaxed structure and formation energy", "method": {"name": "r²SCAN", "program": "our DFT code", "known_error": "On compounds of trivalent lanthanides with 4f in the core in our tests, it missed measured volumes by 1.5% and five formation enthalpies by 0.1 eV per atom on average. Its competing phases and elements may have used one too. Put on one zero, their energies agreed within 0.13 meV per atom in nine of ten, but about one magnetic run in fifty ended in another state."}, "notes": ["A learned potential took the relaxation's first steps, and DFT finished it. No distortion of lower symmetry was looked for, except any that an order of spins or orbitals brings, so the crystal may be unstable against one.", "The hull is built from a list of measured and predicted phases of these elements, in the same method. Most of those were relaxed by a learned potential and then loosely by DFT, which in a few left the potential's cell as it was.", "A label such as O1 counts that element's sites, in the structure's order.", "Tm is calculated as trivalent, with its 4f electrons held in the core, so their moment and levels are left out. Its PAW file is pslibrary's, regenerated with an added f projector that was set by agreement with VASP.", "The gap in r²SCAN is usually too narrow, but the 4f levels that are left out, above all Pr's and Tb's, can really lie inside a wide gap, and make the real one narrower still."], "values": {"formation_energy_eV_per_atom": -3.557, "energy_above_hull_meV_per_atom": 0, "band_gap_eV": 5.49, "gap_is_direct": true, "least_direct_gap_eV": 5.49, "density_g_per_cm3": 6.08, "volume_Å3_per_atom": 12.56, "magnetic_order_without_4f_moments": "none", "dimensions_of_bonding": 3, "is_polar": false, "nearest_neighbours_Å": {"Si–O": 1.62, "Tm–O": 2.2}, "neighbours": {"Tm": "6 O (2 at 2.20, 2 at 2.21 and 2 at 2.27 Å)", "Si": "4 O (1 at 1.62 and 3 at 1.63 Å) [SiO₄ tetrahedron, angles 105 to 112°]", "O1": "2 Si at 1.63 Å (180° apart)", "O2": "1 Si at 1.62 Å and 2 Tm at 2.21 Å", "O3": "1 Si at 1.63 Å and 2 Tm at 2.20 and 2.27 Å"}, "shortest_distances_of_other_pairs_Å": {"Si–Si": 3.26, "Tm–Tm": 3.41, "Tm–Si": 3.44}, "lowest_mixture_of_other_formulas": [{"formula": "Tm2SiO5", "space_group": "C2/c", "share_of_atoms": 0.727, "formation_energy_eV_per_atom": -3.723, "structure_is_by_analogy": true}, {"formula": "SiO2", "space_group": "P3_221", "share_of_atoms": 0.273, "formation_energy_eV_per_atom": -3.021, "structure_is_from": "the Materials Project"}], "energy_above_that_mixture_meV_per_atom": -26}, "measured": ["Measured at an unlisted temperature: a = 6.821 Å, b = 8.906 Å, c = 4.694 Å and β = 101.78° (Kahlenberg and Aichholzer, Acta Crystallographica E, 2014; COD 2239660). The relaxed volume is 1.0% smaller. In the measured cell, the relaxed fractional coordinates put every atom within 0.03 Å of its measured place.", "Measured: density 5.91 g/cm³ (type C (monoclinic), powder, X-ray density).", "Measured: volume 12.69 Å³/atom (293 K, diffraction)."], "structure": {"cell": {"a": 6.773, "b": 8.844, "c": 4.718, "beta": 102.02}, "sites": [["Tm", "4g", 0, 0.3073, 0], ["Si", "4i", 0.2201, 0, 0.4117], ["O", "2c", 0, 0, 0.5], ["O", "4i", 0.384, 0, 0.7162], ["O", "8j", 0.2366, 0.1513, 0.2199]], "relaxed_in": "r²SCAN", "before_relaxation": {"source": "a measured one from the Crystallography Open Database", "space_group": "C2/m", "cell": {"a": 6.821, "b": 8.906, "c": 4.694, "beta": 101.78}, "sites": [["Tm", "4g", 0, 0.3066, 0], ["Si", "4i", 0.2186, 0, 0.413], ["O", "2c", 0, 0, 0.5], ["O", "4i", 0.3804, 0, 0.713], ["O", "8j", 0.2357, 0.1505, 0.2213]]}}, "notes_on_the_results": {"notes": ["The formation energy is relative to hcp Tm (with weak ferromagnetic 5d moments in r²SCAN; another order or stacking of that metal may lie slightly lower), diamond Si and O₂ molecules.", "Another structure of this formula, one built by analogy with a form of Er₂Si₂O₇, in space group P2_1/c, lies 1 meV per atom above the crystal, which counts as a tie, and has nearly the same volume.", "The relaxed crystal is itself among the listed phases, one from the Materials Project, and the Materials Project or the COD lists a sample in its space group.", "Formation energies here have false steps from one lanthanide to the next. In our tests against measurement, and relative to La₂O₃, the sesquioxides in plain r²SCAN are bound too weakly by 0.4 eV for each Pr, 0.25 for Nd and 0.1 for Sm, and too strongly for Tb to Tm. The steps are smaller in alloys. The energy above the hull mostly cancels these steps. These calculations overstate the lanthanides' contraction. In our r²SCAN tests against measured cells, insulators' volumes were typically 2% too large with Pr or Nd and 1 to 2% too small with Dy to Tm, against 0.5% too large with Y, La or Lu.", "No moments survive from a start with parallel spins.", "The band gap is direct, at Γ."]}, "run_times": {"relaxation_and_ground_state": ["Our DFT code, r²SCAN single point, 2 runs (11 atoms): 8 s (75 k-points, spin-polarised) and 13 s (288 k-points) on 4 vCPUs (Intel Xeon).", "Our DFT code, r²SCAN relaxation (11 atoms, 75 k-points, 5 steps): 5 s on 4 vCPUs (AMD EPYC 9R05).", "Our DFT code, r²SCAN single point with band energies, 2 runs (11 atoms, 75 k-points): 8 s (bands at 5 k-points) and 12 s (bands at 114 k-points) on 4 vCPUs (AMD EPYC).", "Together these used 3.1 vCPU-minutes."]}}